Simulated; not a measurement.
{"series": "on hydroxylated α-Al₂O₃(0001), with 15.3 bridging OH per nm²: CuL₂ binds at O–H and loses L as HL", "what_changes": "the ligand L", "about": "These values are gathered from the members' own records, and the series may have further members that aren't given here. A pair of members is compared in the methods that have both. The methods disagree on it if two put it in opposite orders, each by more than any stated margin, and it's otherwise too close to tell if one is within that margin. Signs are counted likewise. A percentage is null where the mean size is within the margin. Agreement between methods doesn't show that they're right.", "quantities": [{"quantity": "the barrier from the lowest earlier minimum on the surface to the saddle, in eV", "methods_and_checks": ["Plane-wave PAW DFT on slabs in the DFT code, with no zero-point terms. A learned potential proposed the structures, r²SCAN+rVV10 converged them, and any other method is a single point on those. This sort of step missed our check against measurements. Against 4 measured apparent activation energies, of silanes with silica's OH and of water with Al–CH₃, with zero-point terms added, r²SCAN+rVV10 was off by 0.27 eV on average (31% of their mean size), and too low in 2. On the same structures the error was 0.26 eV (30%) in HSE06-D3(BJ), 0.28 eV (33%) in rev-vdW-DF2, 0.48 eV (56%) in RPBE. Of 5 differences over 0.3 eV between those cases, r²SCAN+rVV10 had the right sign in 3, and was off by 0.45 eV (55%) on average. One reference was measured in supercritical CO₂, and one is our slope through two measured rates. No barrier of a metal precursor, or on a nitride, was checked. As a rough test of energies, one molecule's ligand exchanges in r²SCAN+rVV10 released this share of a whole cycle's measured heat, which includes the film's condensation: 72% for Al₂O₃. RPBE has no dispersion term, so can put a state that dispersion binds, as it does a large adsorbed molecule, far too high. The methods' agreement is therefore also counted without it."], "members": [{"member": "acac", "note": "Its own record lists a doubt. Its saddle is very loose, or another motion's.", "r²SCAN+rVV10": 1.57, "HSE06-D3(BJ)": 1.56, "rev-vdW-DF2": 1.62, "RPBE": 1.59, "ωB97M-V": 1.51}, {"member": "dmap", "note": "Its own record lists a doubt. Its path starts with a bond already parted, so its barrier may be only a later part's.", "r²SCAN+rVV10": 1.11, "HSE06-D3(BJ)": 1.06, "rev-vdW-DF2": 1.02, "RPBE": 0.97, "ωB97M-V": 1.13}, {"member": "hfac", "note": "Its own record lists a doubt.", "r²SCAN+rVV10": 1.27, "HSE06-D3(BJ)": 1.22, "rev-vdW-DF2": 1.23, "RPBE": 1.25, "ωB97M-V": 1.28}], "agreement": {"margin": 0.03, "all methods but RPBE": {"on_each_member's_sign": {"agree": 3, "disagree": 0}, "on_each_pair's_order": {"agree": 3, "disagree": 0}}, "all methods": {"on_each_member's_sign": {"agree": 3, "disagree": 0}, "on_each_pair's_order": {"agree": 3, "disagree": 0}}, "HSE06-D3(BJ) against r²SCAN+rVV10": {"on_each_member's_sign": {"agree": 3, "disagree": 0}, "on_each_pair's_order": {"agree": 3, "disagree": 0}, "mean_difference": -0.0367, "mean_absolute_difference_as_percent_of_the_mean_size": 2.8, "mean_absolute_difference_in_changes_between_members_as_percent_of_their_mean_size": 8.7}, "rev-vdW-DF2 against r²SCAN+rVV10": {"on_each_member's_sign": {"agree": 3, "disagree": 0}, "on_each_pair's_order": {"agree": 3, "disagree": 0}, "mean_difference": -0.0267, "mean_absolute_difference_as_percent_of_the_mean_size": 4.6, "mean_absolute_difference_in_changes_between_members_as_percent_of_their_mean_size": 30.4}, "ωB97M-V against r²SCAN+rVV10": {"on_each_member's_sign": {"agree": 3, "disagree": 0}, "on_each_pair's_order": {"agree": 3, "disagree": 0}, "mean_difference": -0.01, "mean_absolute_difference_as_percent_of_the_mean_size": 2.3, "mean_absolute_difference_in_changes_between_members_as_percent_of_their_mean_size": 17.4}, "RPBE against r²SCAN+rVV10": {"on_each_member's_sign": {"agree": 3, "disagree": 0}, "on_each_pair's_order": {"agree": 3, "disagree": 0}, "mean_difference": -0.0467, "mean_absolute_difference_as_percent_of_the_mean_size": 4.6, "mean_absolute_difference_in_changes_between_members_as_percent_of_their_mean_size": 34.8}}}, {"quantity": "the largest rise on the whole way from the reactants to the products, any desorption included, in eV", "methods_and_checks": ["Plane-wave PAW DFT on slabs in the DFT code, with no zero-point terms. A learned potential proposed the structures, r²SCAN+rVV10 converged them, and any other method is a single point on those. This sort of step missed our check against measurements. Against 4 measured apparent activation energies, of silanes with silica's OH and of water with Al–CH₃, with zero-point terms added, r²SCAN+rVV10 was off by 0.27 eV on average (31% of their mean size), and too low in 2. On the same structures the error was 0.26 eV (30%) in HSE06-D3(BJ), 0.28 eV (33%) in rev-vdW-DF2, 0.48 eV (56%) in RPBE. Of 5 differences over 0.3 eV between those cases, r²SCAN+rVV10 had the right sign in 3, and was off by 0.45 eV (55%) on average. One reference was measured in supercritical CO₂, and one is our slope through two measured rates. No barrier of a metal precursor, or on a nitride, was checked. As a rough test of energies, one molecule's ligand exchanges in r²SCAN+rVV10 released this share of a whole cycle's measured heat, which includes the film's condensation: 72% for Al₂O₃. RPBE has no dispersion term, so can put a state that dispersion binds, as it does a large adsorbed molecule, far too high. The methods' agreement is therefore also counted without it."], "members": [{"member": "acac", "note": "Its own record lists a doubt.", "r²SCAN+rVV10": 2.26, "HSE06-D3(BJ)": 2.22, "rev-vdW-DF2": 2.06, "RPBE": 2.08, "ωB97M-V": 2.34}, {"member": "dmap", "note": "Its own record lists a doubt. Its path starts with a bond already parted, so its barrier may be only a later part's.", "r²SCAN+rVV10": 1.86, "HSE06-D3(BJ)": 1.77, "rev-vdW-DF2": 1.72, "RPBE": 1.68, "ωB97M-V": 1.89}, {"member": "hfac", "note": "Its own record lists a doubt.", "r²SCAN+rVV10": 2.31, "HSE06-D3(BJ)": 2.12, "rev-vdW-DF2": 2.03, "RPBE": 1.94, "ωB97M-V": 2.38}], "agreement": {"margin": 0.03, "all methods but RPBE": {"on_each_member's_sign": {"agree": 3, "disagree": 0}, "on_each_pair's_order": {"agree": 2, "disagree": 1}}, "all methods": {"on_each_member's_sign": {"agree": 3, "disagree": 0}, "on_each_pair's_order": {"agree": 2, "disagree": 1}}, "HSE06-D3(BJ) against r²SCAN+rVV10": {"on_each_member's_sign": {"agree": 3, "disagree": 0}, "on_each_pair's_order": {"agree": 2, "disagree": 1}, "mean_difference": -0.107, "mean_absolute_difference_as_percent_of_the_mean_size": 5.0, "mean_absolute_difference_in_changes_between_members_as_percent_of_their_mean_size": 33.3}, "rev-vdW-DF2 against r²SCAN+rVV10": {"on_each_member's_sign": {"agree": 3, "disagree": 0}, "on_each_pair's_order": {"agree": 2, "disagree": 0, "too_close_to_tell": 1}, "mean_difference": -0.207, "mean_absolute_difference_as_percent_of_the_mean_size": 9.6, "mean_absolute_difference_in_changes_between_members_as_percent_of_their_mean_size": 31.1}, "ωB97M-V against r²SCAN+rVV10": {"on_each_member's_sign": {"agree": 3, "disagree": 0}, "on_each_pair's_order": {"agree": 3, "disagree": 0}, "mean_difference": 0.06, "mean_absolute_difference_as_percent_of_the_mean_size": 2.8, "mean_absolute_difference_in_changes_between_members_as_percent_of_their_mean_size": 11.1}, "RPBE against r²SCAN+rVV10": {"on_each_member's_sign": {"agree": 3, "disagree": 0}, "on_each_pair's_order": {"agree": 2, "disagree": 1}, "mean_difference": -0.243, "mean_absolute_difference_as_percent_of_the_mean_size": 11.4, "mean_absolute_difference_in_changes_between_members_as_percent_of_their_mean_size": 42.2}}}, {"quantity": "the saddle's energy from the gas, in eV", "methods_and_checks": ["Plane-wave PAW DFT on slabs in the DFT code, with no zero-point terms. A learned potential proposed the structures, r²SCAN+rVV10 converged them, and any other method is a single point on those. This sort of step missed our check against measurements. Against 4 measured apparent activation energies, of silanes with silica's OH and of water with Al–CH₃, with zero-point terms added, r²SCAN+rVV10 was off by 0.27 eV on average (31% of their mean size), and too low in 2. On the same structures the error was 0.26 eV (30%) in HSE06-D3(BJ), 0.28 eV (33%) in rev-vdW-DF2, 0.48 eV (56%) in RPBE. Of 5 differences over 0.3 eV between those cases, r²SCAN+rVV10 had the right sign in 3, and was off by 0.45 eV (55%) on average. One reference was measured in supercritical CO₂, and one is our slope through two measured rates. No barrier of a metal precursor, or on a nitride, was checked. As a rough test of energies, one molecule's ligand exchanges in r²SCAN+rVV10 released this share of a whole cycle's measured heat, which includes the film's condensation: 72% for Al₂O₃. RPBE has no dispersion term, so can put a state that dispersion binds, as it does a large adsorbed molecule, far too high. The methods' agreement is therefore also counted without it."], "members": [{"member": "acac", "note": "Its own record lists a doubt. Its saddle is very loose, or another motion's.", "r²SCAN+rVV10": -0.3, "HSE06-D3(BJ)": -0.48, "rev-vdW-DF2": 0.0, "RPBE": 2.08, "ωB97M-V": -0.49}, {"member": "dmap", "note": "Its own record lists a doubt. Its path starts with a bond already parted, so its barrier may be only a later part's.", "r²SCAN+rVV10": -0.58, "HSE06-D3(BJ)": -0.81, "rev-vdW-DF2": -0.43, "RPBE": 1.68, "ωB97M-V": -0.69}, {"member": "hfac", "note": "Its own record lists a doubt.", "r²SCAN+rVV10": -0.74, "HSE06-D3(BJ)": -0.72, "rev-vdW-DF2": -0.39, "RPBE": 1.94, "ωB97M-V": -0.85}], "agreement": {"margin": 0.03, "all methods but RPBE": {"on_each_member's_sign": {"agree": 2, "disagree": 0, "too_close_to_tell": 1}, "on_each_pair's_order": {"agree": 2, "disagree": 1}}, "all methods": {"on_each_member's_sign": {"agree": 0, "disagree": 3}, "on_each_pair's_order": {"agree": 2, "disagree": 1}}, "HSE06-D3(BJ) against r²SCAN+rVV10": {"on_each_member's_sign": {"agree": 3, "disagree": 0}, "on_each_pair's_order": {"agree": 2, "disagree": 1}, "mean_difference": -0.13, "mean_absolute_difference_as_percent_of_the_mean_size": 26.5, "mean_absolute_difference_in_changes_between_members_as_percent_of_their_mean_size": 56.8}, "rev-vdW-DF2 against r²SCAN+rVV10": {"on_each_member's_sign": {"agree": 2, "disagree": 0, "too_close_to_tell": 1}, "on_each_pair's_order": {"agree": 2, "disagree": 1}, "mean_difference": 0.267, "mean_absolute_difference_as_percent_of_the_mean_size": 49.4, "mean_absolute_difference_in_changes_between_members_as_percent_of_their_mean_size": 45.5}, "ωB97M-V against r²SCAN+rVV10": {"on_each_member's_sign": {"agree": 3, "disagree": 0}, "on_each_pair's_order": {"agree": 3, "disagree": 0}, "mean_difference": -0.137, "mean_absolute_difference_as_percent_of_the_mean_size": 25.3, "mean_absolute_difference_in_changes_between_members_as_percent_of_their_mean_size": 18.2}, "RPBE against r²SCAN+rVV10": {"on_each_member's_sign": {"agree": 0, "disagree": 3}, "on_each_pair's_order": {"agree": 2, "disagree": 1}, "mean_difference": 2.44, "mean_absolute_difference_as_percent_of_the_mean_size": 451.9, "mean_absolute_difference_in_changes_between_members_as_percent_of_their_mean_size": 95.5}}}, {"quantity": "the adsorption energy, in eV", "methods_and_checks": ["Plane-wave PAW DFT on slabs in the DFT code, with no zero-point terms. A learned potential proposed the structures, r²SCAN+rVV10 converged them, and any other method is a single point on those. This sort of step missed our check against measurements. Against 4 measured apparent activation energies, of silanes with silica's OH and of water with Al–CH₃, with zero-point terms added, r²SCAN+rVV10 was off by 0.27 eV on average (31% of their mean size), and too low in 2. On the same structures the error was 0.26 eV (30%) in HSE06-D3(BJ), 0.28 eV (33%) in rev-vdW-DF2, 0.48 eV (56%) in RPBE. Of 5 differences over 0.3 eV between those cases, r²SCAN+rVV10 had the right sign in 3, and was off by 0.45 eV (55%) on average. One reference was measured in supercritical CO₂, and one is our slope through two measured rates. No barrier of a metal precursor, or on a nitride, was checked. As a rough test of energies, one molecule's ligand exchanges in r²SCAN+rVV10 released this share of a whole cycle's measured heat, which includes the film's condensation: 72% for Al₂O₃. RPBE has no dispersion term, so can put a state that dispersion binds, as it does a large adsorbed molecule, far too high. The methods' agreement is therefore also counted without it."], "members": [{"member": "acac", "note": "Its own record lists a doubt.", "r²SCAN+rVV10": -1.87, "HSE06-D3(BJ)": -2.04, "rev-vdW-DF2": -1.62, "RPBE": 0.49, "ωB97M-V": -2.0}, {"member": "dmap", "note": "Its own record lists a doubt. Its path starts with a bond already parted, so its barrier may be only a later part's.", "r²SCAN+rVV10": -1.69, "HSE06-D3(BJ)": -1.87, "rev-vdW-DF2": -1.45, "RPBE": 0.72, "ωB97M-V": -1.83}, {"member": "hfac", "note": "Its own record lists a doubt.", "r²SCAN+rVV10": -2.02, "HSE06-D3(BJ)": -1.94, "rev-vdW-DF2": -1.62, "RPBE": 0.69, "ωB97M-V": -2.13}], "agreement": {"margin": 0.03, "all methods but RPBE": {"on_each_member's_sign": {"agree": 3, "disagree": 0}, "on_each_pair's_order": {"agree": 2, "disagree": 1}}, "all methods": {"on_each_member's_sign": {"agree": 0, "disagree": 3}, "on_each_pair's_order": {"agree": 1, "disagree": 1, "too_close_to_tell": 1}}, "HSE06-D3(BJ) against r²SCAN+rVV10": {"on_each_member's_sign": {"agree": 3, "disagree": 0}, "on_each_pair's_order": {"agree": 2, "disagree": 1}, "mean_difference": -0.09, "mean_absolute_difference_as_percent_of_the_mean_size": 7.7, "mean_absolute_difference_in_changes_between_members_as_percent_of_their_mean_size": 78.8}, "rev-vdW-DF2 against r²SCAN+rVV10": {"on_each_member's_sign": {"agree": 3, "disagree": 0}, "on_each_pair's_order": {"agree": 2, "disagree": 0, "too_close_to_tell": 1}, "mean_difference": 0.297, "mean_absolute_difference_as_percent_of_the_mean_size": 15.9, "mean_absolute_difference_in_changes_between_members_as_percent_of_their_mean_size": 48.5}, "ωB97M-V against r²SCAN+rVV10": {"on_each_member's_sign": {"agree": 3, "disagree": 0}, "on_each_pair's_order": {"agree": 3, "disagree": 0}, "mean_difference": -0.127, "mean_absolute_difference_as_percent_of_the_mean_size": 6.8, "mean_absolute_difference_in_changes_between_members_as_percent_of_their_mean_size": 9.1}, "RPBE against r²SCAN+rVV10": {"on_each_member's_sign": {"agree": 0, "disagree": 3}, "on_each_pair's_order": {"agree": 1, "disagree": 1, "too_close_to_tell": 1}, "mean_difference": 2.49, "mean_absolute_difference_as_percent_of_the_mean_size": 134.1, "mean_absolute_difference_in_changes_between_members_as_percent_of_their_mean_size": 106.1}}}, {"quantity": "the reaction energy, in eV", "methods_and_checks": ["Plane-wave PAW DFT on slabs in the DFT code, with no zero-point terms. A learned potential proposed the structures, r²SCAN+rVV10 converged them, and any other method is a single point on those. This sort of step missed our check against measurements. Against 4 measured apparent activation energies, of silanes with silica's OH and of water with Al–CH₃, with zero-point terms added, r²SCAN+rVV10 was off by 0.27 eV on average (31% of their mean size), and too low in 2. On the same structures the error was 0.26 eV (30%) in HSE06-D3(BJ), 0.28 eV (33%) in rev-vdW-DF2, 0.48 eV (56%) in RPBE. Of 5 differences over 0.3 eV between those cases, r²SCAN+rVV10 had the right sign in 3, and was off by 0.45 eV (55%) on average. One reference was measured in supercritical CO₂, and one is our slope through two measured rates. No barrier of a metal precursor, or on a nitride, was checked. As a rough test of energies, one molecule's ligand exchanges in r²SCAN+rVV10 released this share of a whole cycle's measured heat, which includes the film's condensation: 72% for Al₂O₃. RPBE has no dispersion term, so can put a state that dispersion binds, as it does a large adsorbed molecule, far too high. The methods' agreement is therefore also counted without it."], "members": [{"member": "acac", "note": "Its own record lists a doubt.", "r²SCAN+rVV10": 0.01, "HSE06-D3(BJ)": -0.2, "rev-vdW-DF2": 0.11, "RPBE": 0.95, "ωB97M-V": -0.08}, {"member": "dmap", "note": "Its own record lists a doubt. Its path starts with a bond already parted, so its barrier may be only a later part's.", "r²SCAN+rVV10": -0.16, "HSE06-D3(BJ)": -0.5, "rev-vdW-DF2": 0.04, "RPBE": 0.7, "ωB97M-V": -0.35}, {"member": "hfac", "note": "Its own record lists a doubt.", "r²SCAN+rVV10": -0.13, "HSE06-D3(BJ)": -0.27, "rev-vdW-DF2": 0.06, "RPBE": 1.22, "ωB97M-V": -0.27}], "agreement": {"margin": 0.03, "all methods but RPBE": {"on_each_member's_sign": {"agree": 0, "disagree": 3}, "on_each_pair's_order": {"agree": 2, "disagree": 0, "too_close_to_tell": 1}}, "all methods": {"on_each_member's_sign": {"agree": 0, "disagree": 3}, "on_each_pair's_order": {"agree": 1, "disagree": 1, "too_close_to_tell": 1}}, "HSE06-D3(BJ) against r²SCAN+rVV10": {"on_each_member's_sign": {"agree": 2, "disagree": 0, "too_close_to_tell": 1}, "on_each_pair's_order": {"agree": 2, "disagree": 0, "too_close_to_tell": 1}, "mean_difference": -0.23, "mean_absolute_difference_as_percent_of_the_mean_size": 230.0, "mean_absolute_difference_in_changes_between_members_as_percent_of_their_mean_size": 117.6}, "rev-vdW-DF2 against r²SCAN+rVV10": {"on_each_member's_sign": {"agree": 0, "disagree": 2, "too_close_to_tell": 1}, "on_each_pair's_order": {"agree": 2, "disagree": 0, "too_close_to_tell": 1}, "mean_difference": 0.163, "mean_absolute_difference_as_percent_of_the_mean_size": 163.3, "mean_absolute_difference_in_changes_between_members_as_percent_of_their_mean_size": 58.8}, "ωB97M-V against r²SCAN+rVV10": {"on_each_member's_sign": {"agree": 2, "disagree": 0, "too_close_to_tell": 1}, "on_each_pair's_order": {"agree": 2, "disagree": 0, "too_close_to_tell": 1}, "mean_difference": -0.14, "mean_absolute_difference_as_percent_of_the_mean_size": 140.0, "mean_absolute_difference_in_changes_between_members_as_percent_of_their_mean_size": 58.8}, "RPBE against r²SCAN+rVV10": {"on_each_member's_sign": {"agree": 0, "disagree": 2, "too_close_to_tell": 1}, "on_each_pair's_order": {"agree": 1, "disagree": 1, "too_close_to_tell": 1}, "mean_difference": 1.05, "mean_absolute_difference_as_percent_of_the_mean_size": 1050.0, "mean_absolute_difference_in_changes_between_members_as_percent_of_their_mean_size": 288.2}}}]}